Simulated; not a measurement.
{"formula": "ZnS", "space_group": "F-43m", "property": "a dopant's or impurity's charge states, levels and formation energy", "of": {"defect": "Sc on Zn's site"}, "series": ["Guests on Zn's site in ZnS (F-43m)", "Sc on Zn's site in different crystals"], "results": {"r²SCAN": {"method": {"name": "r²SCAN supercell at one k-point, searched from several starting structures in PBEsol, corrected for its size, and set against HSE06's band edges, with the energies of the states that are stable or nearly so from a larger supercell of 128 atoms", "program": "VASP 6.6.1 for the supercells and the alignment of the band edges, and our DFT code for the host's permittivities, gap in HSE06 and competing phases, with our own scripts for the search, the relaxations and the size correction", "known_error": "As it's run here, 16 levels of single donors were 0.12 eV from measured ones on average, or 39% of their mean depth. It gave no value for 4 more, which may be the harder ones. The tests of the method as it's run here weren't blind: the calculation, and our rules for which values count, were refined after results on those cases had been seen, though nothing was fitted to them. With earlier builds and no larger supercell, a blind test missed our pass mark on 20 donors, whose depths were 0.15 eV from measured ones on average (75% of the mean depth). Formation energies were checked only for 8 interstitial 3d metals in Si, and were 0.43 eV (16%) from measured ones on average, and mostly too low.", "formation_energies": "They are VASP's, all lowered by 0.03 eV, which is our DFT code's difference from it on single points at a charge of +1, each with its own elements. That is because VASP's PAW files here are lighter."}, "values": {"host_band_gap_in_HSE06_eV": 3.38, "stable_charges": [1, 0], "further_charges_may_be_stable": true, "transition_levels": [{"charges": "+1/0", "rests_on": "the carrier's orbital in the distorted cell without it, which avoids self-interaction", "above_valence_band_eV": 2.63, "below_conduction_band_eV": 0.74, "kind": "electron localised at the defect"}], "formation_energy_with_fermi_level_at_valence_band_top_eV": {"+1": -0.96, "0": 1.68, "-1": 5.62}, "formation_energy_with_fermi_level_in_mid_gap_eV": 0.73, "growth_for_these_energies": {"favours_the_defect": "most", "chemical_potentials_from_elements_at_0_K_eV": {"Sc": -2.56, "Zn": 0.0}, "in_equilibrium_with": ["elemental Zn", "solid Sc₃S₄ (structure by analogy)"]}, "unpaired_electrons": {"+1": 0, "0": 1}, "capture_of_a_carrier": {"charge_before": 0, "captures": "hole", "zero_phonon_line_eV": 2.63, "relaxation_energy_eV": 0.33, "mean_phonon_energy_meV": 36, "huang_rhys_factor": 9.1, "classical_barrier_to_nonradiative_capture_eV": 4.04, "emission_peak_if_radiative_eV": 2.31, "emission_width_at_300_K_eV": 0.33}}, "bader_charges": {"method": "Bader's partition of r²SCAN's density in our DFT code, on VASP's structures and spins, in units of e. They are usually much smaller than formal charges.", "by_the_cell's_charge": {"+1": {"guest": 1.85, "atom_that_it_replaces": 0.97, "nearest_neighbours": [{"element": "S", "count": 4, "mean_charge": -1.07, "in_the_perfect_crystal": -0.97}]}}}, "second_code": {"method": "Our DFT code repeated the stable states in r²SCAN as single points on VASP's structures and spins, with its own PAW files and its own energies of the elements. It then searched each for a lower electronic state, with the spin free and the atoms held. The structures, the band edges, any change in a larger supercell and any hydrogen-like estimate are taken from the first calculation, so those aren't checked. For a localised carrier only the closed shell at its structure was repeated, since its energy is taken from that.", "levels_above_valence_band": {"(+1/0)": {"VASP_eV": 2.63, "dft_eV": 2.64, "difference_as_percent_of_the_gap": 0.1}}, "formation_energy_from_the_elements_in_mid_gap": {"VASP_eV": -1.79, "dft_eV": -1.83, "difference_as_percent": -1.9}, "search_by_charge": {"+1": "It found no state more than 0.05 eV lower."}}}, "HSE06": {"method": {"name": "HSE06 supercell at one k-point, with the atoms relaxed from where r²SCAN left them after a search in PBEsol, and corrected for its size, with r²SCAN's changes of energy in a larger supercell of 128 atoms", "program": "Our DFT code, after the semilocal runs in VASP 6.6.1, with our own scripts for the search, the relaxations and the size correction", "known_error": "As it's run here, 19 levels of single donors were 0.10 eV from measured ones on average, or 32% of their mean depth. It gave no value for 1 more, which may be the harder ones. The tests of the method as it's run here weren't blind: the calculation, and our rules for which values count, were refined after results on those cases had been seen, though nothing was fitted to them. With an earlier build of VASP, no larger supercell and the atoms held, a blind test missed our pass mark on 20 donors, whose depths were 0.13 eV from measured ones on average (59% of the mean depth)."}, "values": {"host_band_gap_eV": 3.38, "stable_charges": [1, 0], "further_charges_may_be_stable": true, "transition_levels": [{"charges": "+1/0", "above_valence_band_eV": 3.05, "below_conduction_band_eV": 0.33}], "capture_of_a_carrier": {"charge_before": 0, "captures": "hole", "zero_phonon_line_eV": 3.05, "relaxation_energy_eV": 0.32, "mean_phonon_energy_meV": 37, "huang_rhys_factor": 8.6, "classical_barrier_to_nonradiative_capture_eV": 5.84, "emission_peak_if_radiative_eV": 2.73, "emission_width_at_300_K_eV": 0.33}}}, "DD-RSH-CAM": {"method": {"name": "DD-RSH-CAM supercell at one k-point, with the atoms relaxed from where r²SCAN left them after a search in PBEsol, and corrected for its size, with r²SCAN's changes of energy in a larger supercell of 128 atoms", "program": "Our DFT code, after the semilocal runs in VASP 6.6.1, with our own scripts for the search, the relaxations and the size correction", "known_error": "As it's run here, 20 levels of single donors were 0.15 eV from measured ones on average, or 50% of their mean depth, and mostly too deep. The tests of the method as it's run here weren't blind: the calculation, and our rules for which values count, were refined after results on those cases had been seen, though nothing was fitted to them. With an earlier build of VASP, no larger supercell and the atoms held, a blind test missed our pass mark on 17 donors, whose depths were 0.19 eV from measured ones on average (79% of the mean depth)."}, "values": {"host_band_gap_eV": 4.09, "stable_charges": [1, 0], "further_charges_may_be_stable": true, "transition_levels": [{"charges": "+1/0", "above_valence_band_eV": 3.59, "below_conduction_band_eV": 0.51}], "capture_of_a_carrier": {"charge_before": 0, "captures": "hole", "zero_phonon_line_eV": 3.59, "relaxation_energy_eV": 0.35, "mean_phonon_energy_meV": 38, "huang_rhys_factor": 9.3, "classical_barrier_to_nonradiative_capture_eV": 7.47, "emission_peak_if_radiative_eV": 3.24, "emission_width_at_300_K_eV": 0.34}}}}, "agreement": "The functionals r²SCAN, HSE06 and DD-RSH-CAM agree that this defect can turn positive (a donor level), and that it is stable at a charge of +1 and 0. A level counts here however deep it is, and needn't dope the crystal. Further charges may be stable in each. The one level that can be compared is (+1/0): r²SCAN, HSE06 and DD-RSH-CAM put it 78%, 90% and 88% of the way up their gaps, and differ by 12% of the gap. These results aren't independent: the hybrids start from r²SCAN's structures and spins, or from each other's, and try no other charge, and r²SCAN takes HSE06's band edges.", "formation_energy_from_the_elements_in_mid_gap": {"about": "The guest comes from its element at 0 K, and any atom that it replaces returns to its own, so no compound limits their chemical potentials. The Fermi level is in the middle of HSE06's gap, and each method has its own lowest charge there. The elements have r²SCAN's structures and magnetic orders in each method, but for weak moments and moves worth under 0.05 eV, and any change that r²SCAN found in a larger supercell is added in each. Unless it's noted otherwise, the r²SCAN and rev-vdW-DF2 values are VASP's, shifted by our DFT code's difference from it on single points in r²SCAN. The HSE06 value comes from the same code and supercells as its levels, with no dispersion forces. The rev-vdW-DF2 value comes from single points in VASP on r²SCAN's structures and spins, at each charge within 0.5 eV of the lowest in r²SCAN. HSE06's and rev-vdW-DF2's formation energies haven't been checked against measurements. HSE06's value rests on elemental Sc, and a hybrid is poorly suited to a metal with partly filled d bands.", "r²SCAN": {"program": "VASP, shifted towards our DFT code", "charge": 1, "energy_eV": -1.83}, "HSE06": {"program": "our DFT code", "charge": 1, "energy_eV": -1.78, "by_charge_with_fermi_level_at_valence_band_top_eV": {"+1": -3.47, "0": -0.42}}, "rev-vdW-DF2": {"program": "VASP, shifted towards our DFT code", "charge": 1, "energy_eV": -1.65}, "agreement": {"on_the_sign": "they agree", "spread_eV": 0.18, "spread_as_percent_of_the_mean_size": 10}}, "explaining_quantities": {"about": "These are for the first supercell, and the charges that came out stable, except those whose energy is only an estimate. Each functional relaxes from the last one's structure, and stops once it's predicted to gain under 8 meV more (16 in r²SCAN, after its first step), so distances may be a few hundredths of an Å off its own minimum, or still the last one's. One k-point can split bonds that should be equal, by as much as 6% for a soft centre in a narrow gap, and so a splitting of that size doesn't show a real distortion. A guest's move off its site may be false too. Orbitals are Kohn–Sham ones at the supercell's one k-point, which misses the band edges, and count from that functional's own valence-band top with no correction for the cell's charge, so they aren't transition levels. The nearest atoms needn't all be bonded.", "host_band_edges_on_r²SCAN's_structure_with_the_mean_potentials_aligned": {"r²SCAN": {"valence_band_top_eV": 0.0, "conduction_band_bottom_eV": 2.7}, "HSE06": {"valence_band_top_eV": -0.45, "conduction_band_bottom_eV": 2.92}}, "host_static_permittivity_in_r²SCAN_principal_values": [8.5, 8.5, 8.5], "r²SCAN": {"moments_and_shares": "within VASP's atomic spheres", "nearest_atoms_of_the_replaced_atom_Å": {"S": [2.33, 2.33, 2.34, 2.34]}, "by_charge": {"+1": {"no_atom_moved_in_this_functional": true, "nearest_atoms_Å": {"S": [2.43, 2.43, 2.44, 2.45]}, "guest_off_its_site_Å": 0.09, "largest_move_of_a_host_atom_Å": 0.14, "the_cell's_moment_μB": 0, "highest_filled_orbital": {"eV": -0.17, "percent_on_the_guest": 1}, "lowest_empty_orbital": {"eV": 2.7, "percent_on_the_guest": 86}}, "0": {"nearest_atoms_Å": {"S": [2.5, 2.5, 2.5, 2.51]}, "guest_off_its_site_Å": 0.05, "largest_move_of_a_host_atom_Å": 0.19, "percent_of_the_trapped_carrier_on_the_guest": 89}}}, "HSE06": {"moments_and_shares": "Hirshfeld's and Voronoi's, in our DFT code", "nearest_atoms_of_the_replaced_atom_Å": {"S": [2.33, 2.33, 2.34, 2.34]}, "by_charge": {"+1": {"nearest_atoms_Å": {"S": [2.41, 2.41, 2.41, 2.41]}, "guest_off_its_site_Å": 0.06, "largest_move_of_a_host_atom_Å": 0.11, "the_cell's_moment_μB": 0, "highest_filled_orbital": {"eV": -0.21, "percent_on_the_guest": 1}, "lowest_empty_orbital": {"eV": 3.65, "percent_on_the_guest": 64}}, "0": {"nearest_atoms_Å": {"S": [2.48, 2.48, 2.49, 2.49]}, "guest_off_its_site_Å": 0.03, "largest_move_of_a_host_atom_Å": 0.16, "the_cell's_moment_μB": 1, "moment_on_the_guest_μB": 0.72, "highest_filled_orbital": {"eV": 3.08, "percent_on_the_guest": 70}, "lowest_empty_orbital": {"eV": 4.34, "percent_on_the_guest": 2}}}}, "DD-RSH-CAM": {"moments_and_shares": "Hirshfeld's and Voronoi's, in our DFT code", "nearest_atoms_of_the_replaced_atom_Å": {"S": [2.33, 2.33, 2.34, 2.34]}, "by_charge": {"+1": {"nearest_atoms_Å": {"S": [2.41, 2.41, 2.42, 2.42]}, "guest_off_its_site_Å": 0.06, "largest_move_of_a_host_atom_Å": 0.11, "the_cell's_moment_μB": 0, "highest_filled_orbital": {"eV": -0.22, "percent_on_the_guest": 1}, "lowest_empty_orbital": {"eV": 4.55, "percent_on_the_guest": 59}}, "0": {"nearest_atoms_Å": {"S": [2.47, 2.47, 2.48, 2.48]}, "guest_off_its_site_Å": 0.03, "largest_move_of_a_host_atom_Å": 0.16, "the_cell's_moment_μB": 1, "moment_on_the_guest_μB": 0.73, "highest_filled_orbital": {"eV": 3.15, "percent_on_the_guest": 71}, "lowest_empty_orbital": {"eV": 5.09, "percent_on_the_guest": 2}}}}}, "structure": {"host": {"relaxed_in": "r²SCAN", "relaxed_by": "our DFT code", "cell": {"a": 5.39}, "sites": [["Zn", "4a", 0, 0, 0], ["S", "4c", 0.25, 0.25, 0.25]], "starting_structure": "a measured one from the Crystallography Open Database"}, "defect_in_r²SCAN": {"supercell_vectors_Å": [[-8.085, 0.0, 8.085], [0.0, 8.085, 8.085], [-8.085, 8.085, 0.0]], "the_16_nearest_atoms_from_the_guest_by_charge_Å": {"+1": [["S", -1.45, -1.35, 1.41], ["S", 1.41, -1.34, -1.44], ["S", 1.38, 1.48, 1.37], ["S", -1.39, 1.46, -1.39], ["Zn", 0.01, -2.66, 2.73], ["Zn", 2.73, -2.66, 0.01], ["Zn", -0.04, -2.66, -2.76], ["Zn", -2.76, -2.66, -0.05], ["Zn", 2.72, 0.06, 2.72], ["Zn", -2.76, 0.12, 2.72], ["Zn", -2.74, 0.06, -2.74], ["Zn", 2.72, 0.12, -2.76], ["Zn", -0.05, 2.81, 2.71], ["Zn", 2.71, 2.81, -0.05], ["Zn", -2.73, 2.8, 0.02], ["Zn", 0.02, 2.81, -2.74]], "0": [["S", -1.47, -1.42, 1.44], ["S", 1.46, -1.42, -1.44], ["S", 1.43, 1.49, 1.42], ["S", -1.44, 1.49, -1.42], ["Zn", -0.01, -2.67, 2.72], ["Zn", 0.0, -2.68, -2.73], ["Zn", 2.71, 0.05, 2.71], ["Zn", 2.74, -2.69, 0.01], ["Zn", -2.74, -2.69, 0.0], ["Zn", -2.72, 0.05, -2.71], ["Zn", 2.71, 0.05, -2.72], ["Zn", -2.73, 0.05, 2.72], ["Zn", -0.01, 2.76, 2.71], ["Zn", 0.0, 2.77, -2.71], ["Zn", 2.71, 2.77, -0.01], ["Zn", -2.72, 2.77, 0.0]]}}}, "notes": {"on all the methods": ["Charges from +1 to −3 were calculated, in a supercell of 54 atoms whose images lie 11.4 Å apart. There, at one mean-value k-point, away from Γ, VASP relaxed 44 defect structures with PBEsol, and then, with r²SCAN, the best at each charge that the defect held. A relaxation stops, often at its first step in the second functional, once it is predicted to gain under 4 meV more in the first or 8 meV in the second (16 after its first step), and that gain is counted. One that runs out of steps may have up to 50 meV left. The size correction (after Kumagai and Oba) uses a static permittivity of 8.5. Of the structures in PBEsol, 8 began from random distortions, at charges of +1 and 0. Where PBEsol left other forms near the best there, the lowest few were relaxed in r²SCAN too. Last, six in PBEsol began from the best structure of a nearby charge, which led to a lower state at a charge of −1. That stage, with its finds carried to nearby charges, lowered the first supercell's own state by 0.10 eV at −1.", "Only the nearest neighbours are listed, so longer bonds may be left out.", "Every value leaves out spin–orbit coupling, which in r²SCAN narrows the host's gap by 0.02 eV (1%).", "The host was relaxed with its symmetry kept. On a coarser k-mesh that both codes took, VASP's gap with the supercell's PAW files differs from our DFT code's in HSE06 by −0.023 eV (−0.7%), and in DD-RSH-CAM by −0.018 eV (−0.4%).", "DD-RSH-CAM's share of exact exchange comes from the electronic permittivity in r²SCAN, and wasn't made self-consistent. Fitted to the screening in the random-phase approximation on r²SCAN's bands, its inverse range is 1.30 Å⁻¹.", "The search can still miss a lower structure. In 91 settled defects of a random sample, twelve further random starting structures at each charge that they held lowered the least energy at some Fermi level by over 0.1 eV in 11, in r²SCAN's first supercell. The median of those falls was 0.4 eV (17% of the gap), and the largest 1.9 eV. Counting unstable charges too, 27 of 424 states fell by over 0.1 eV. This record's values include no such further random structures.", "At a charge of −1, the search's last stage replaced its earlier state, for a gain of under 0.5 eV. That earlier state could still be the lower in a larger supercell or a hybrid.", "To scale any error here, 0.1 eV is 3% of this crystal's gap in HSE06. The tests and other runs of ours that the methods' notes cite mostly used earlier builds of the programs."], "on r²SCAN": ["Aligned by the mean electrostatic potential, HSE06's valence-band top lies 0.45 eV below r²SCAN's, and its conduction-band bottom 0.22 eV above r²SCAN's, whose gap is 2.70 eV with the supercell's settings. Unless it is said below, a deep level stays put while those edges move, so its depth changes by that edge's shift.", "With r²SCAN, VASP also relaxed the states that are stable or nearly so in a larger supercell, of 128 atoms whose images lie 15.2 Å apart, and corrected them likewise. That changed their energies by 0.00 eV at +1 and −0.04 eV at 0 with the electron trapped. The results include those changes, while the structures and the relaxation that follows a capture are the first cell's. Any other charge takes the change of the nearest one that was repeated without a trapped carrier. Counting from the valence-band top, the first cell alone gave (+1/0) at 2.67 eV.", "At the level (+1/0) the electron is localised on a single Sc (one with 4 S neighbours). Its energy is taken from the orbital that it fills, in the distorted cell with that orbital empty, since r²SCAN would spread it out, and moves with the conduction-band bottom from r²SCAN to HSE06. It isn't known whether the defect can turn negative, since no starting structure put a second electron into the first one's distortion.", "At a charge of +1, it has 4 S at 2.44 Å, where Zn had 4 S at 2.33 Å. At a charge of 0 the defect has the localised electron. 89% of its orbital is on one Sc. The Sc's 4 bonds to S, of 2.44 Å, lengthen by 0.06 Å.", "At a charge of −1 it or the atoms near it can rearrange, but the best such structure that was found misses being stable by 0.56 eV where it comes nearest: it has 4 S at 2.47 to 2.61 Å and 2 Zn at 2.83 to 2.89 Å, where Zn had 4 S at 2.33 Å, and lies 0.3 Å off the site, and 2 Zn atoms have moved 0.8 to 0.9 Å towards the defect's site.", "At a charge of 0 the defect can capture a hole from the valence-band top, which frees 2.63 eV. The atoms then move, by 1.4 amu^½ Å in mass-weighted distance, and give 0.33 eV to phonons, so the emission peaks at 2.31 eV. Of that relaxation, 0.13 eV is the correction for the cell's size, mostly for the ions' polarisation beyond it. The motion and its forces are only those within the cell. By the forces that set off that motion, the phonons' mean energy is 36 meV, and so the Huang–Rhys factor is 9.1. That makes the band 0.26 eV wide at half its height in the cold, and 0.33 eV at 300 K. The two states' parabolas cross 4.0 eV up, which is the classical barrier to capture without light. Any error in HSE06's gap passes into these energies. Stiff modes rule the phonons' mean energy, so the Huang–Rhys factor is a lower bound. In our tests of an earlier version of this method in GaN, emission peaks were 0.15 to 0.9 eV too low, or 4 to 26% of its gap.", "Where Sc has a partly filled d or f shell, its levels are less sure, since r²SCAN misplaces such a shell.", "With the Fermi level at the valence-band top, the formation energy is 9.82 eV at a charge of −2 and 13.71 eV at −3. By these runs those charges are never stable, and in a larger cell the defect may not keep them.", "With the Fermi level less than 0.96 eV above the valence-band top its energy is below zero, so it would form until it had pushed the Fermi level back.", "HSE06 often makes so wide a gap too narrow, by a few tenths of an eV or, in the widest, by over 2 eV, so levels may lie further from one edge or both than is given, and one just inside the true gap may be missed. The edges' error also passes into the formation energies of charged states, and of those with a shallow or localised carrier.", "The chemical potentials rest on energies at 0 K in r²SCAN, by our DFT code, of the elements, the host and any competing phases, each relaxed within its symmetry and searched for lower magnetic states in small cells. Those phases were picked from lists of known and predicted crystals by earlier calculations and learned potentials' estimates, so one may have been missed. Unmeasured cells that seem to be only the host with a little of the guest weren't counted.", "The potentials depend on a compound of which our lists have no measured structure. If it isn't really so stable, the defect would usually cost less."], "on HSE06": ["Our DFT code then relaxed the perfect cell and six of the defect's structures in HSE06, on the same lattice. The perfect cell's atoms hardly moved. The valence-band top is the perfect cell's highest level, moved by HSE06's step from its k-point to the true top, and the gap of 3.4 eV is HSE06's by our DFT code.", "At each structure's end our DFT code searched for a lower electronic state, with the net spin free. The atoms were held in that search, so it can miss a state that is lower only once they have moved. For the states that count it found none more than 0.03 eV lower.", "With r²SCAN, VASP also relaxed the states that are stable or nearly so in a larger supercell, of 128 atoms whose images lie 15.2 Å apart, and corrected them likewise. That changed their energies by 0.00 eV at +1 and −0.04 eV at 0. HSE06 wasn't run in that cell, and its energies at those charges are given the same changes. Any other charge takes the change of the nearest one that was repeated without a trapped carrier. Where its own electron is spread and not trapped, that state takes the change of the one without it.", "As the Fermi level rises through the gap, the defect's charge goes from +1 to 0. (+1/0) lies 3.05 eV above the valence-band top and 0.33 eV below the conduction-band bottom. No negative state was found to be stable in the gap (but no starting structure put a second electron into the first one's distortion).", "Counting from the valence-band top, the study from r²SCAN's energies, in the same gap, has (+1/0) at 2.63 eV. That study's energy at a charge of 0 isn't plain r²SCAN's, whose self-interaction tends to spread a carrier. The trapped electron's energy is taken from its orbital, as calculated in the same structure without that carrier.", "At a charge of +1, it has 4 S at 2.41 Å, where Zn had 4 S at 2.33 Å. At a charge of 0, with one unpaired electron and 73% of the atoms' spin on one Sc, it has 4 S at 2.48 Å, where Zn had 4 S at 2.33 Å.", "At a charge of −1 it can rearrange, but the best such structure that was found misses being stable by 0.35 eV where it comes nearest: it has 4 S at 2.45 to 2.59 Å and 2 Zn at 2.84 to 2.89 Å, where Zn had 4 S at 2.33 Å, and lies 0.3 Å off the site, and 2 Zn atoms have moved 0.8 to 0.9 Å towards the defect's site.", "The defect's own relaxation in HSE06 gained 0.00 eV at +1, 0.01 eV at 0, 0.02 eV at −1, 0.03 eV at −2 and 0.04 eV at −3. With self-interaction taken out, the study in r²SCAN traps an electron 0.74 eV from the conduction-band bottom, at a charge of 0. Methods can differ by half an eV or more on such a carrier, even on one structure.", "At a charge of 0 the defect can capture a hole from the valence-band top, which frees 3.05 eV. The atoms then move, by 1.4 amu^½ Å in mass-weighted distance, and give 0.32 eV to phonons, so the emission peaks at 2.73 eV. Of that relaxation, 0.14 eV is the correction for the cell's size, mostly for the ions' polarisation beyond it. The motion and its forces are only those within the cell. By the forces that set off that motion, the phonons' mean energy is 37 meV, and so the Huang–Rhys factor is 8.6. That makes the band 0.26 eV wide at half its height in the cold, and 0.33 eV at 300 K. The two states' parabolas cross 5.8 eV up, which is the classical barrier to capture without light. Any error in HSE06's gap passes into these energies. Stiff modes rule the phonons' mean energy, so the Huang–Rhys factor is a lower bound. This hybrid's light, as it's calculated here, wasn't checked against measurement.", "Where Sc has a partly filled d or f shell, its levels are less sure, since its starting structures and spins come from semilocal functionals, and a hybrid too can misplace such a shell.", "HSE06 often makes so wide a gap too narrow, by a few tenths of an eV or, in the widest, by over 2 eV, so levels may lie further from one edge or both than is given, and one just inside the true gap may be missed."], "on DD-RSH-CAM": ["Our DFT code then relaxed the perfect cell and six of the defect's structures in DD-RSH-CAM, on the same lattice. The perfect cell's atoms hardly moved. The valence-band top is the perfect cell's highest level, moved by DD-RSH-CAM's step from its k-point to the true top, and the gap of 4.1 eV is DD-RSH-CAM's by our DFT code. DD-RSH-CAM's share of exact exchange falls from 100% at short range to 18% at long range, which is the inverse of the crystal's electronic permittivity, and is half way between at 0.4 Å.", "At each structure's end our DFT code searched for a lower electronic state, with the net spin free. The atoms were held in that search, so it can miss a state that is lower only once they have moved. For the states that count it found none more than 0.03 eV lower.", "With r²SCAN, VASP also relaxed the states that are stable or nearly so in a larger supercell, of 128 atoms whose images lie 15.2 Å apart, and corrected them likewise. That changed their energies by 0.00 eV at +1 and −0.04 eV at 0. DD-RSH-CAM wasn't run in that cell, and its energies at those charges are given the same changes. Any other charge takes the change of the nearest one that was repeated without a trapped carrier. Where its own electron is spread and not trapped, that state takes the change of the one without it.", "As the Fermi level rises through the gap, the defect's charge goes from +1 to 0. (+1/0) lies 3.59 eV above the valence-band top and 0.51 eV below the conduction-band bottom. No negative state was found to be stable in the gap (but no starting structure put a second electron into the first one's distortion).", "Counting from the valence-band top, the study from r²SCAN's energies, in HSE06's gap of 3.4 eV, has (+1/0) at 2.63 eV. That puts (+1/0) 0.74 eV below HSE06's conduction-band bottom. That study's energy at a charge of 0 isn't plain r²SCAN's, whose self-interaction tends to spread a carrier. The trapped electron's energy is taken from its orbital, as calculated in the same structure without that carrier.", "At a charge of +1, it has 4 S at 2.42 Å, where Zn had 4 S at 2.33 Å. At a charge of 0, with one unpaired electron and 73% of the atoms' spin on one Sc, it has 4 S at 2.48 Å, where Zn had 4 S at 2.33 Å.", "At a charge of −1 it can rearrange, but the best such structure that was found misses being stable by 0.21 eV where it comes nearest: it has 4 S at 2.44 to 2.58 Å and 2 Zn at 2.87 to 2.92 Å, where Zn had 4 S at 2.33 Å, and lies 0.3 Å off the site, and 2 Zn atoms have moved 0.8 Å towards the defect's site.", "The defect's own relaxation in DD-RSH-CAM gained 0.01 eV at +1, 0.02 eV at 0, 0.07 eV at −1, 0.07 eV at −2 and 0.10 eV at −3. With self-interaction taken out, the study in r²SCAN traps an electron 0.74 eV from the conduction-band bottom, at a charge of 0. Methods can differ by half an eV or more on such a carrier, even on one structure.", "At a charge of 0 the defect can capture a hole from the valence-band top, which frees 3.59 eV. The atoms then move, by 1.6 amu^½ Å in mass-weighted distance, and give 0.35 eV to phonons, so the emission peaks at 3.24 eV. Of that relaxation, 0.14 eV is the correction for the cell's size, mostly for the ions' polarisation beyond it. The motion and its forces are only those within the cell. By the forces that set off that motion, the phonons' mean energy is 38 meV, and so the Huang–Rhys factor is 9.3. That makes the band 0.27 eV wide at half its height in the cold, and 0.34 eV at 300 K. The two states' parabolas cross 7.5 eV up, which is the classical barrier to capture without light. Any error in DD-RSH-CAM's gap passes into these energies. Stiff modes rule the phonons' mean energy, so the Huang–Rhys factor is a lower bound. This hybrid's light, as it's calculated here, wasn't checked against measurement.", "Where Sc has a partly filled d or f shell, its levels are less sure, since its starting structures and spins come from semilocal functionals, and a hybrid too can misplace such a shell."]}, "run_times": ["HSE06 single point, with a search for lower states, in our DFT code, 2 runs (54 atoms): 54 to 116 s each on 8 vCPUs (AMD EPYC).", "HSE06 relaxation, with a search for lower states, in our DFT code, 7 runs (54 atoms): 53 to 699 s each on 8 vCPUs (AMD EPYC, Intel Xeon).", "HSE06 band edges of the host in our DFT code (2 atoms): 4 s on 16 vCPUs (AMD EPYC).", "DD-RSH-CAM single point, with a search for lower states, in our DFT code, 2 runs (54 atoms): 145 to 165 s each on 8 vCPUs (AMD EPYC, Intel Xeon).", "DD-RSH-CAM relaxation, with a search for lower states, in our DFT code, 8 runs (54 atoms): 70 to 1,432 s each on 8 vCPUs (AMD EPYC, Intel Xeon).", "DD-RSH-CAM band edges of the host in our DFT code (2 atoms): 7 s on 16 vCPUs (AMD EPYC).", "HSE06 single point of a reference in our DFT code, 2 runs (2 atoms): 15 to 18 s each on 8 vCPUs (AMD EPYC).", "r²SCAN single point, with a search for lower states, in our DFT code, 3 runs (54 atoms): 27 to 119 s each on 8 vCPUs (AMD EPYC, Intel Xeon).", "r²SCAN single point of a reference in our DFT code, 2 runs (2 atoms): 3 to 7 s each on 8 vCPUs (AMD EPYC)."]}